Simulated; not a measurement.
{"formula": "CaPbSiO5", "space_group": "C2/c", "property": "Bader charges", "method": {"name": "r²SCAN, with Bader's analysis of the density", "program": "our DFT code", "known_error": "In our tests on over 100 crystals, our DFT code's and VASP's mean charges of an element differed by 0.01 e in the median, and by about 0.3 e at most, in perchlorates, where our DFT code's match a calculation with all the electrons."}, "notes": ["Sites are numbered by element in the order of the structure's list, and are given only where an element's atoms differ by 0.05 e or more.", "A Bader charge is not an oxidation state: in a salt it's usually smaller, and in an alloy it also counts how the atoms share the space.", "Our own script averages the atoms' charges, and gives any maximum of the density on a bond between two like atoms of a non-metal or metalloid to those atoms.", "The values leave out spin–orbit coupling.", "The remaining notes are on the crystal's structure and ground state.", "The gap in r²SCAN is typically 20 to 30% too narrow, by our tests."], "structure": {"cell": {"a": 6.778, "b": 9.124, "c": 7.284, "beta": 112.47}, "sites": [["Ca", "4e", 0, 0.3455, 0.25], ["Pb", "4a", 0, 0, 0], ["Si", "4e", 0, 0.6819, 0.25], ["O", "4e", 0, 0.1001, 0.25], ["O", "8f", 0.1212, 0.215, 0.6403], ["O", "8f", 0.1627, 0.4305, 0.9152]], "relaxed_in": "r²SCAN", "starting_structure": "a calculated one from the Alexandria database"}, "values": {"mean_charges_e": {"Ca": 1.66, "Pb": 2.25, "Si": 3.3, "O": -1.44}, "charges_of_unlike_sites_e": {"O1": -1.13, "O2": -1.52, "O3": -1.52}, "mean_basin_volumes_Å3": {"Ca": 12.5, "Pb": 13.3, "Si": 2.9, "O": 15.1}}, "ground_state": {"method": "r²SCAN", "program": "our DFT code", "energy_above_hull_meV_per_atom": 25, "magnetic_order": "none"}, "run_times": {"this_property": ["Our DFT code, r²SCAN single point with Bader charges (16 atoms, 192 k-points): 15 s on 16 vCPUs (Intel Xeon)."]}}